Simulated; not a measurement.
{"formula": "NaLa2TaO6", "space_group": "P2_1/c", "property": "Bader charges", "method": {"name": "r²SCAN, with Bader's analysis of the density", "program": "our DFT code", "known_error": "In our tests on over 100 crystals, our DFT code's and VASP's mean charges of an element differed by 0.01 e in the median, and by about 0.3 e at most, in perchlorates, where our DFT code's match a calculation with all the electrons."}, "notes": ["A Bader charge is not an oxidation state: in a salt it's usually smaller, and in an alloy it also counts how the atoms share the space.", "Our own script averages the atoms' charges, and gives any maximum of the density on a bond between two like atoms of a non-metal or metalloid to those atoms.", "The values leave out spin–orbit coupling.", "The remaining notes are on the crystal's structure and ground state.", "In a wide-gap oxide of Ti, V, Nb, Ta, Mo or W, the gap in r²SCAN is typically 0 to 15% below the measured edge of absorption, by our tests."], "structure": {"cell": {"a": 5.692, "b": 5.975, "c": 9.882, "beta": 124.32}, "sites": [["Na", "2a", 0, 0, 0], ["La", "4e", 0.2293, 0.0587, 0.7456], ["Ta", "2d", 0.5, 0, 0.5], ["O", "4e", 0.1634, 0.1753, 0.4489], ["O", "4e", 0.2615, 0.7226, 0.4304], ["O", "4e", 0.3884, 0.0521, 0.2718]], "relaxed_in": "r²SCAN", "starting_structure": "a calculated one from the Materials Project"}, "values": {"mean_charges_e": {"Na": 0.87, "La": 2.16, "Ta": 2.96, "O": -1.36}, "mean_basin_volumes_Å3": {"Na": 7.5, "La": 18.5, "Ta": 8.8, "O": 14.2}}, "ground_state": {"method": "r²SCAN", "program": "our DFT code", "energy_above_hull_meV_per_atom": 0, "magnetic_order": "none"}, "run_times": {"this_property": ["Our DFT code, r²SCAN single point with Bader charges (20 atoms, 150 k-points): 14 s on 16 vCPUs (AMD EPYC)."]}}